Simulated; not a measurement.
{"formula": "CaAg2V4O12", "space_group": "P4/nbm", "property": "orbital make-up of the electronic states", "method": {"name": "r²SCAN, with Löwdin's projections of the states", "program": "our DFT code", "known_error": "In our tests on 61 crystals, our DFT code and VASP agreed within 0.05 eV on a centre and 1 point on a share nine times in ten, but another choice of orbitals often changes a share by 10 to 60% of itself, and typically moves a centre by 0.1 eV, or by 0.3 for an early metal's d and 0.7 for a metal's p."}, "notes": ["Our DFT code projects the states on free atoms' orbitals, made orthogonal by Löwdin's method, and our own script averages over energy, so counts and shares are approximate.", "A shell's centre is the mean energy of the middle 80% of its filled states, over all its element's atoms, and its marks are the means around their 10% and 90% points. Its count includes its share of the bonds, so a formally empty shell has one too.", "What a shell has below the lowest energy that is counted, as in the 2s bands of N, O and F, is left out, so its count can be short.", "Energies are from the valence-band top, and states are counted down to −12 eV. A shell may have gaps between its marks, so its centre is a mean and needn't be a level. Weight in a distant band can pull a mark far out, and the centre too.", "The shares of the highest filled and the lowest empty state are means over any states that are degenerate with them. Those within 0.3 eV can differ, since a flatter band nearby can outweigh that state.", "The rest of the states lies in shells that aren't named, such as most elements' outer s, or in no orbital, as between the atoms. Most metals' empty p shells aren't projected on, so their neighbours' counts and shares take in part of that weight.", "The empty d shell of Ca is projected on for the shares, and not for the counts.", "The d shell of Ca is wide enough to take in part of the neighbours' states, so its weight in the filled states can be too high.", "The remaining notes are on the crystal's structure and ground state.", "r²SCAN puts Cu's and Ag's filled d levels too high, so such a compound's gap is typically 0.8 to 1.5 eV too narrow, and can close."], "structure": {"origin_choice": 2, "cell": {"a": 10.337, "c": 4.972}, "sites": [["Ag", "4e", 0, 0, 0], ["Ca", "2a", 0.25, 0.25, 0], ["V", "8l", 0.5267, 0.25, 0.5], ["O", "8m", 0.1299, 0.8701, 0.353], ["O", "16n", 0.0606, 0.1815, 0.2596]], "relaxed_in": "r²SCAN", "starting_structure": "a calculated one from the Materials Project"}, "values": {"filled_shells": {"Ag 4d": {"electrons_per_atom": 9.8, "centre_eV": -1.48, "lower_mark_eV": -3.7, "upper_mark_eV": -0.3}, "V 3d": {"electrons_per_atom": 2.9, "centre_eV": -4.28, "lower_mark_eV": -5.3, "upper_mark_eV": -1.7}, "O 2p": {"electrons_per_atom": 4.8, "centre_eV": -3.44, "lower_mark_eV": -5.1, "upper_mark_eV": -1.6}}, "shares_within_0.3_eV_of_the_valence_band_top_percent": {"Ag 4d": 59, "O 2p": 26, "V 3d": 12, "the rest": 3}, "shares_within_0.3_eV_of_the_conduction_band_bottom_percent": {"V 3d": 74, "O 2p": 20, "Ag 4d": 2, "Ca 3d": 1, "the rest": 4}, "shares_of_the_highest_filled_state_percent": {"Ag 4d": 56, "O 2p": 34, "V 3d": 6, "the rest": 3}, "shares_of_the_lowest_empty_state_percent": {"V 3d": 80, "O 2p": 15, "Ca 3d": 2, "the rest": 3}}, "ground_state": {"method": "r²SCAN", "program": "our DFT code", "energy_above_hull_meV_per_atom": 0, "magnetic_order": "none"}, "run_times": {"this_property": ["Our DFT code, r²SCAN single point with density of states, 2 runs (38 atoms, 45 k-points, 396-point k-mesh for the density of states): 44 to 50 s each on 16 vCPUs (AMD EPYC).", "Of these, the runs added for the analysis of the shells (methods run: r²SCAN) used 13 vCPU-minutes.", "Of these, the runs added for the analysis of the band edges (methods run: r²SCAN) used 12 vCPU-minutes.", "A calculation may also rest on runs that weren't added for it."]}}